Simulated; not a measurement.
{"series": "The residual resistivity of Al3Sc (L12) with defects, about 25 for each 100 of all the crystal's sites", "what_changes": "the defect", "about": "These values are gathered from the members' own records, and the series may have further members that aren't given here. A pair of members is compared in the methods that have both. The methods disagree on it if two put it in opposite orders, each by more than any stated margin, and it's otherwise too close to tell if one is within that margin. Signs are counted likewise. A percentage is null where the mean size is within the margin. Agreement between methods doesn't show that they're right.", "quantities": [{"quantity": "the residual resistivity, in µΩ·cm", "methods_and_checks": ["The Kubo–Greenwood formula on plane-wave DFT in VASP, with our own extrapolation from an added scattering rate η to none, in three random supercells of about 200 sites, with their atoms at rest after relaxations by a learned potential and then PBEsol. The cells' scatter leaves a value unsure by several per cent or more, in all the methods alike, so close members' order is unsure. We didn't calculate whether a crystal would hold so much disorder. We compared about 680 of our results with about 3 defects for each 100 sites, in PBEsol, with the dilute limit by another method and program, which they needn't match exactly. In hosts with ample carriers, about 530 defects with no spin gave a median of 0.99 times that limit, with four fifths between 0.78 and 1.22 times, and all between 0.3 and 2.5. Another 70 weak scatterers, whose limit is under 5 µΩ·cm, gave 0.8 to 2.3 times, and 34 that were run with spin 0.2 to 1.9. In semimetals and other hosts with few carriers, 46 gave 0.1 to 3.3 times. That leaves out the cases that we call unresolved and ten whose guests lay in another place, and no larger amount was compared. The functionals share these errors, so their spread is no bound on them. This method narrowly passed its lab check on crystals. r²SCAN (or PBEsol, for three with moments) was off by a factor of 1.32 on average, where our limit for passing is 1.35, against the measured residual resistivities of 21 crystals with 2 to 26% of vacancies or solutes. It gave 0.6 to 1.3 times the measured value, but 3.5 times for one nitride whose perfect crystal is unstable. It put in the right order all ten pairs that differ only in amount, and whose measured values differ by over 20%. None had interstitials or exchanged atoms, and none was of NiAl, TiN, Ru, Mo, Rh or Ir."], "members": [{"member": "Ga on sites of Al", "note": "In PBEsol and LDA a higher range of η moves the value by over 20%.", "r²SCAN": 5.0, "PBEsol": 5.4, "LDA": 5.6}, {"member": "In on sites of Al", "note": "In r²SCAN, PBEsol and LDA the cells differ so much that the value is over 15% unsure.", "r²SCAN": 12.7, "PBEsol": 12.8, "LDA": 12.9}], "agreement": {"margin": 2.0, "all methods": {"on_each_member's_sign": {"agree": 2, "disagree": 0}, "on_each_pair's_order": {"agree": 1, "disagree": 0}}, "PBEsol against r²SCAN": {"on_each_member's_sign": {"agree": 2, "disagree": 0}, "on_each_pair's_order": {"agree": 1, "disagree": 0}, "mean_difference": 0.25, "mean_absolute_difference_as_percent_of_the_mean_size": 2.8, "mean_absolute_difference_in_changes_between_members_as_percent_of_their_mean_size": 3.9}, "LDA against r²SCAN": {"on_each_member's_sign": {"agree": 2, "disagree": 0}, "on_each_pair's_order": {"agree": 1, "disagree": 0}, "mean_difference": 0.4, "mean_absolute_difference_as_percent_of_the_mean_size": 4.5, "mean_absolute_difference_in_changes_between_members_as_percent_of_their_mean_size": 5.2}}}]}